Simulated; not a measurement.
{"formula": "Ba2PdAgAl6", "space_group": "R-3m", "property": "optical response and colour of a metal", "method": {"name": "r²SCAN", "program": "dft", "known_error": "In our tests on 21 metals, its reflectance near 633 nm missed the measured one by 4 percentage points in the median, but by 19 to 28 in copper, TiN and AuAl₂, and in an earlier test by 38 in VN."}, "notes": ["The spectrum is that of independent particles, without local fields or spin–orbit coupling. The free electrons' damping isn't calculated, but taken as 0.1 eV. The transitions between bands are smeared by 0.1 eV, and their lifetimes, which would smooth peaks and dips, are left out.", "A reflectance is a flat surface's at normal incidence, and the colour is that of its mirror reflection in daylight. They and ε are means over polarisations. The film is free-standing and has that mean ε, and the sunlight is AM1.5G. The sphere is far smaller than the wavelength, and a value for a range is a mean over photon energy. The dip is the lowest clear local minimum from 390 to 750 nm, and its place is only rough.", "The lowest plasmon is taken as the first energy at which ε₁ rises through zero with an ε₂ under 2, or under 5 if that zero is sharp. The strongest peak of energy loss can lie far higher. Over 8 eV ε₁ often grazes zero, so the plasmon can be many eV wide, and another zero could have counted. Its energy hasn't been tested against measurement."], "structure": {"cell": {"a": 6.669, "c": 18.388}, "sites": [["Ba", "6c", 0, 0, 0.2009], ["Pd", "3a", 0, 0, 0], ["Ag", "3b", 0, 0, 0.5], ["Al", "18h", 0.1312, 0.8688, 0.622]], "relaxed_in": "r²SCAN", "starting_structure": "a calculated one from the Alexandria database"}, "values": {"unscreened_plasma_energy_of_free_electrons_eV": 3.12, "least_unscreened_plasma_energy_over_polarisations_eV": 3.04, "polarisation_of_plasmon_and_onset": "none, as they are those of the mean ε", "lowest_plasmon_eV": 11.34, "interband_onset_eV": null, "reflectance_percent": {"450 nm": 56, "550 nm": 56, "633 nm": 55, "650 nm": 55}, "permittivity_at_633_nm": {"ε1": 2.0, "ε2": 24}, "dip_in_reflectance": {"wavelength_nm": 480, "reflectance_percent": 54}, "interband_ε2": {"0.5 eV": 26, "0.75 eV": 29, "1 eV": 35, "1.25 eV": 36, "1.5 eV": 26, "2 eV": 24, "3 eV": 15, "5 eV": 3.9}, "colour_CIELAB": {"L*": 79, "a*": 0, "b*": -1, "C*": 1}, "sunlight_absorbed_by_an_opaque_piece_percent": 43, "daylight_through_a_10_nm_film_percent": 20, "width_of_hyperbolic_range_eV": 0.0, "absorption_of_a_small_sphere_in_water_um2_per_um3": {"400 to 700 nm": 14, "700 to 1350 nm": 4.6}, "mean_interband_ε2_from_800_to_2500_nm": 31}, "ground_state": {"method": "r²SCAN", "program": "dft", "energy_above_hull_meV_per_atom": 38, "magnetic_order": "none"}, "notes_on_the_results": {"notes": ["The free electrons' plasma energy is 3.12 eV (3.0 across c and 3.3 along c). The mean ε₁ first rises through zero at 0.53 eV, but with an ε₂ of 31 that is too damped to count as a plasmon. The lowest zero that is sharp, or has little loss, is the plasmon at 11.34 eV.", "Up to 8 eV, the mean ε₂ of the transitions between bands has a local peak of 36 at 1.2 eV. It is already over 1 at 0.3 eV, the lowest energy that is looked at, so no onset is given. A clear window, in which it stays under 1 just above the plasmon, is looked for only where the plasmon lies under 5 eV.", "At 633 nm, by axis, ε is 3.9 + 28i across c and −1.7 + 16i along c. Depending on the polarisation, it reflects 57% across c and 52% along c, a contrast of 5 points.", "The absorption of a small sphere of it in water has no strong, clear peak between 0.5 and 5 eV, but rises to 135 μm² per μm³ by 5 eV. The sphere's plasmon needs ε₁ near −3.5 and a small ε₂.", "From 1.20 eV to 2.13 eV, ε₁ is negative for one polarisation and positive for another, and that is the widest of several such stretches. But to count as hyperbolic it has to be larger in size than ε₂ in both, and no such range is 0.05 eV wide. Within that stretch it comes nearest at 1.67 eV, where ε is 6.2 + 25i across c and −4.3 + 17i along c."]}, "run_times": {"this_property": ["r²SCAN single point with independent-particle optics (10 atoms, 320 k-points, 120 bands, k·p interpolation between the k-points): 81 s on 4 vCPUs (AMD EPYC)."]}}